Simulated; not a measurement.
{"formula": "LaSn2", "space_group": "Cmmm", "property": "Mössbauer parameters", "of": {"nucleus": "119Sn"}, "method": {"name": "r²SCAN", "program": "dft", "known_error": "In our tests its isomer shifts missed 27 measured ones by 0.12 mm/s on average, and its splittings were typically a quarter off, and too large for tin(II)."}, "notes": ["The parameters are for atoms at rest. The splitting has the sign of eQVzz, for the excited nucleus's tabulated quadrupole moment Q of −132 mb (Stone, IAEA, INDC(NDS)-0833, 2021). A site's number counts its element's sites in the structure's order.", "The isomer shift is against CaSnO₃ or SnO₂, from the density at the nucleus by a straight line that is fitted to measured shifts. How well it ranks similar crystals hasn't been tested.", "Spin–orbit coupling is left out, which can move the gradients at and beside Sn. In our tests it moved some heavy elements' by next to nothing, and Bi's in Bi₂Se₃ by over half.", "Where the asymmetry is near 1, the signs and Vzz's axis say little."], "structure": {"cell": {"a": 4.518, "b": 16.926, "c": 4.662}, "sites": [["La", "4i", 0, 0.3576, 0], ["Sn", "2a", 0, 0, 0], ["Sn", "2c", 0.5, 0, 0.5], ["Sn", "4j", 0, 0.1921, 0.5]], "relaxed_in": "r²SCAN", "starting_structure": "a calculated one from the Materials Project"}, "values": {"sites": {"Sn1": {"isomer_shift_mm_per_s": 2.29, "quadrupole_splitting_mm_per_s": -2.24, "Vzz_1e21_V_per_m2": 24.4, "asymmetry": 0.83, "Vzz_axis": "along c"}, "Sn2": {"isomer_shift_mm_per_s": 2.3, "quadrupole_splitting_mm_per_s": -2.09, "Vzz_1e21_V_per_m2": 22.5, "asymmetry": 0.88, "Vzz_axis": "along a"}, "Sn3": {"isomer_shift_mm_per_s": 2.24, "quadrupole_splitting_mm_per_s": 1.7, "Vzz_1e21_V_per_m2": -18.0, "asymmetry": 0.94, "Vzz_axis": "along c"}}, "mean_isomer_shift_mm_per_s": 2.27}, "ground_state": {"method": "r²SCAN", "program": "dft", "energy_above_hull_meV_per_atom": 15, "magnetic_order": "none"}, "notes_on_the_results": {"notes": ["By Löwdin's projections, Sn1's valence shell holds 1.46 s and 2.58 p electrons, of which the p orbital along the axis of Vzz holds 0.70 electrons, and the two across it 0.94 each on average; Sn2's valence shell holds 1.48 s and 2.57 p electrons, of which the p orbital along the axis of Vzz holds 0.70 electrons, and the two across it 0.93 each on average; Sn3's valence shell holds 1.45 s and 2.70 p electrons, of which the p orbital along the axis of Vzz holds 1.06 electrons, and the two across it 0.82 each on average. These counts move charge from anions to cations, so they compare only between sites with like neighbours, and to about 0.03 electron. They can explain a change of tens of percent in a gradient, but no smaller one. In a few test crystals an s electron was worth about +3.6 mm/s of shift, and a p electron −0.4."]}, "run_times": {"this_property": ["r²SCAN single point with electric field gradients (6 atoms, 2,160 k-points): 17 s on 16 vCPUs (AMD EPYC).", "r²SCAN single point with electric field gradients (6 atoms, 1,050 k-points): 19 s on 4 vCPUs (AMD EPYC).", "r²SCAN single point (6 atoms, 540 k-points): 14 s on 4 vCPUs (AMD EPYC).", "Together these used 6.7 vCPU-minutes."]}}